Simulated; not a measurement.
{"formula": "HfAu6Zn5", "space_group": "P2/m", "property": "electric field gradients and quadrupole couplings", "method": {"name": "r²SCAN", "program": "dft", "known_error": "These runs use's own PAW data, which differ from the ground state's."}, "notes": ["The gradients are for atoms at rest. Vzz is the tensor's principal value of largest size. A coupling is the size of eQVzz/h, for the isotope's tabulated quadrupole moment Q (Stone, IAEA, INDC(NDS)-0833, 2021). A site's number counts its element's sites in the structure's order.", "Spin–orbit coupling is left out, which can move the gradients at and beside Hf and Au. In our tests it moved some heavy elements' by next to nothing, and Bi's in Bi₂Se₃ by over half."], "caution": "Some of these results are doubtful; see the notes after them.", "structure": {"cell": {"a": 4.538, "b": 6.413, "c": 7.1, "beta": 108.14}, "sites": [["Hf", "1a", 0, 0, 0], ["Au", "2j", 0.5, 0.2615, 0], ["Au", "4o", 0.1717, 0.2531, 0.3441], ["Zn", "1b", 0, 0.5, 0], ["Zn", "2m", 0.3377, 0, 0.6738], ["Zn", "2n", 0.3364, 0.5, 0.6724]], "relaxed_in": "r²SCAN", "starting_structure": "a calculated one from the Alexandria database"}, "values": {"sites": {"Hf": {"Vzz_1e21_V_per_m2": -5.27, "asymmetry": 0.49, "isotope": "177Hf", "quadrupole_coupling_size_MHz": 429, "highest_NQR_line_MHz": 89.8}, "Au1": {"Vzz_1e21_V_per_m2": 4.85, "asymmetry": 0.3, "Vzz_axis": "at 35° to its shortest bond (to Zn)", "isotope": "197Au", "quadrupole_coupling_size_MHz": 64.2, "highest_NQR_line_MHz": 32.5}, "Au2": {"Vzz_1e21_V_per_m2": -2.29, "asymmetry": 0.83, "Vzz_axis": "at 33° to its shortest bond (to Zn)", "isotope": "197Au", "quadrupole_coupling_size_MHz": 30.3, "highest_NQR_line_MHz": 16.8}, "Zn1": {"Vzz_1e21_V_per_m2": -3.32, "asymmetry": 0.6, "isotope": "67Zn", "quadrupole_coupling_size_MHz": 9.78, "highest_NQR_line_MHz": 2.77}, "Zn2": {"Vzz_1e21_V_per_m2": 1.1, "asymmetry": 0.18, "isotope": "67Zn", "quadrupole_coupling_size_MHz": 3.23, "highest_NQR_line_MHz": 0.964}, "Zn3": {"Vzz_1e21_V_per_m2": -1.36, "asymmetry": 0.15, "isotope": "67Zn", "quadrupole_coupling_size_MHz": 4.0, "highest_NQR_line_MHz": 1.19}}}, "ground_state": {"method": "r²SCAN", "program": "dft", "energy_above_hull_meV_per_atom": 44, "magnetic_order": "none"}, "notes_on_the_results": {"notes": ["At Au2, a coarser mesh of k-points changes the gradient by 7%.", "By Löwdin's projections in the DFT code, Au1's d orbitals hold 9.68 electrons, and dxy + dx²−y² − (dxz + dyz)/2 − dz² is −0.04, with z along the axis of Vzz; Au2's d orbitals hold 9.74 electrons, and dxy + dx²−y² − (dxz + dyz)/2 − dz² is +0.03, with z along the axis of Vzz. These counts move charge from anions to cations, so they compare only between sites with like neighbours, and to about 0.03 electron. A positive imbalance makes Vzz more positive, but uneven p orbitals, which aren't counted, often outweigh it.", "The gradient at Au1 and Au2 is less sure than the known error says. Those of linear gold(I) were 11 to 38% too small, and those of square-planar gold(III) up to 1.9 mm/s off, most of all where the measured one is near zero.", "At Hf, Zn1, Zn2 and Zn3, a coarser mesh of k-points may change the gradient by up to a quarter, or by 0.04 × 10²¹ V/m² where it is small.", "Where the asymmetry is near 1, Vzz's sign and axis say little.", "The remaining notes are on the crystal's structure and ground state.", "The crystal's structure is within 0.1 Å of space group Cmmm."]}, "run_times": {"this_property": ["r²SCAN single point with electric field gradients (12 atoms, 980 k-points): 32 s on 16 vCPUs (Intel Xeon).", "r²SCAN single point with electric field gradients on a coarser k-mesh as a check (12 atoms, 432 k-points): 2.3 min on 4 vCPUs (Intel Xeon).", "r²SCAN single point (12 atoms, 432 k-points): 26 s on 16 vCPUs (AMD EPYC).", "Together these used 25 vCPU-minutes."]}}